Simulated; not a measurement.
{"formula": "CoAl2Cr3S8", "space_group": "R3m", "property": "Bader charges", "method": {"name": "r²SCAN, with Bader's analysis of the density", "program": "our DFT code", "known_error": "In our tests on over 100 crystals, our DFT code's and VASP's mean charges of an element differed by 0.01 e in the median, and by about 0.3 e at most, in perchlorates, where our DFT code's match a calculation with all the electrons."}, "notes": ["Sites are numbered by element in the order of the structure's list, and are given only where an element's atoms differ by 0.05 e or more.", "A Bader charge is not an oxidation state: in a salt it's usually smaller, and in an alloy it also counts how the atoms share the space.", "Our own script averages the atoms' charges, and gives any maximum of the density on a bond between two like atoms of a non-metal or metalloid to those atoms.", "The remaining notes are on the crystal's structure and ground state.", "r²SCAN's large moments can open a gap in a chalcogenide or pnictide of Fe, Co or Ni that is really a metal, as FeSe is, though a real gap may also be over twice as wide.", "r²SCAN can choose the wrong magnetic order, or give one to a crystal that really has none."], "structure": {"cell": {"a": 7.009, "c": 17.327}, "sites": [["Co", "3a", 0, 0, 0], ["Al", "3a", 0, 0, 0.2532], ["Al", "3a", 0, 0, 0.6356], ["Cr", "9b", 0.1706, 0.8294, 0.4605], ["S", "3a", 0, 0, 0.3851], ["S", "3a", 0, 0, 0.8689], ["S", "9b", 0.1586, 0.8414, 0.7156], ["S", "9b", 0.1777, 0.8223, 0.2107]], "relaxed_in": "r²SCAN", "starting_structure": "a calculated one, made by putting other elements into a structure from the Materials Project or the Crystallography Open Database and relaxing it with the learned potential PET-OMat"}, "values": {"mean_charges_e": {"Co": 0.76, "Al": 2.35, "Cr": 1.4, "S": -1.21}, "charges_of_unlike_sites_e": {"S1": -1.23, "S2": -0.95, "S3": -1.13, "S4": -1.35}, "mean_basin_volumes_Å3": {"Co": 13.8, "Al": 5.1, "Cr": 9.6, "S": 24.1}}, "ground_state": {"method": "r²SCAN", "program": "our DFT code", "energy_above_hull_meV_per_atom": 0, "magnetic_order": "antiferromagnetic"}, "run_times": {"this_property": ["Our DFT code, r²SCAN single point with Bader charges (28 atoms, 108 k-points, spin-polarised): 42 s on 16 vCPUs (AMD EPYC)."]}}